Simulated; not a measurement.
{"formula": "Ag3InHfTe4", "space_group": "P-43m", "property": "orbital make-up of the electronic states", "method": {"name": "r²SCAN+rVV10, with Löwdin's projections of the states", "program": "our DFT code", "known_error": "In our tests on 61 crystals, our DFT code and VASP agreed within 0.05 eV on a centre and 1 point on a share nine times in ten, but another choice of orbitals often changes a share by 10 to 60% of itself, and typically moves a centre by 0.1 eV, or by 0.3 for an early metal's d and 0.7 for a metal's p."}, "notes": ["Our DFT code projects the states on free atoms' orbitals, made orthogonal by Löwdin's method, and our own script averages over energy, so counts and shares are approximate.", "A shell's centre is the mean energy of the middle 80% of its filled states, over all its element's atoms, and its marks are the means around their 10% and 90% points. Its count includes its share of the bonds, so a formally empty shell has one too.", "The shares of the highest filled and the lowest empty state are means over any states that are degenerate with them. Those within 0.3 eV can differ, since a flatter band nearby can outweigh that state.", "The rest of the states lies in shells that aren't named, such as most elements' outer s, or in no orbital, as between the atoms. Most metals' empty p shells aren't projected on, so their neighbours' counts and shares take in part of that weight.", "These states are calculated without spin–orbit coupling, which would split Hf 5d, In 5p and Te 5p.", "The remaining notes are on the crystal's structure and ground state.", "r²SCAN+rVV10 puts Cu's and Ag's filled d levels too high, so such a compound's gap is typically 0.6 to 1.1 eV too narrow, and can close."], "structure": {"cell": {"a": 6.733}, "sites": [["Ag", "3c", 0, 0.5, 0.5], ["In", "1a", 0, 0, 0], ["Hf", "1b", 0.5, 0.5, 0.5], ["Te", "4e", 0.2669, 0.2669, 0.2669]], "relaxed_in": "r²SCAN+rVV10", "starting_structure": "a calculated one from the Open Quantum Materials Database"}, "values": {"filled_shells": {"Ag 4d": {"electrons_per_atom": 9.9, "centre_eV": -3.87, "lower_mark_eV": -4.5, "upper_mark_eV": -2.4}, "In 5s": {"electrons_per_atom": 1.8, "centre_eV": -3.13, "lower_mark_eV": -6.2, "upper_mark_eV": -0.1}, "In 5p": {"electrons_per_atom": 1.1, "centre_eV": null, "lower_mark_eV": null, "upper_mark_eV": -1.6}, "Hf 5d": {"electrons_per_atom": 3.0, "centre_eV": -2.35, "lower_mark_eV": null, "upper_mark_eV": -0.3}, "Te 5s": {"electrons_per_atom": 1.8, "centre_eV": -11.03, "lower_mark_eV": -11.4, "upper_mark_eV": -8.2}, "Te 5p": {"electrons_per_atom": 4.5, "centre_eV": -2.5, "lower_mark_eV": -4.6, "upper_mark_eV": -0.6}}, "shares_within_0.3_eV_of_the_valence_band_top_percent": {"Te 5p": 35, "In 5s": 29, "Hf 5d": 20, "Te 5s": 6, "Ag 4d": 5, "the rest": 5}, "shares_within_0.3_eV_of_the_conduction_band_bottom_percent": {"Hf 5d": 43, "In 5p": 29, "Te 5p": 7, "Te 5s": 6, "Ag 4d": 2, "In 5s": 1, "the rest": 12}, "shares_of_the_highest_filled_state_percent": {"In 5s": 33, "Te 5p": 28, "Hf 5d": 28, "Te 5s": 6, "Ag 4d": 2, "the rest": 3}, "shares_of_the_lowest_empty_state_percent": {"Hf 5d": 41, "In 5p": 34, "Te 5s": 8, "Te 5p": 4, "Ag 4d": 2, "the rest": 11}}, "ground_state": {"method": "r²SCAN+rVV10", "program": "our DFT code", "energy_above_hull_meV_per_atom": 187, "magnetic_order": "none"}, "notes_on_the_results": {"notes": ["Part of In 5p lies far down, among the s bands, which pull its lower mark down to −11.0 eV, and can pull its centre too, which comes out at −4.17 eV, so neither is given as a value.", "Part of Hf 5d lies far down, among the s bands, which pull its lower mark down to −7.2 eV, so that isn't given as a value.", "Energies are from the valence-band top, and states are counted down to −12 eV, or −17 for In 5s, In 5p, Hf 5d, Te 5s and Te 5p. A shell may have gaps between its marks, so its centre is a mean and needn't be a level. Weight in a distant band can pull a mark far out, and the centre too."]}, "run_times": {"this_property": ["Our DFT code, r²SCAN+rVV10 single point with density of states (9 atoms, 4×4×4 k-mesh, 9×9×9 k-mesh for the density of states): 20 s on 16 vCPUs (AMD EPYC)."]}}